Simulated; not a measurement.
{"formula": "La2NiIr4Si3", "space_group": "P-4m2", "property": "orbital make-up of the electronic states", "method": {"name": "r²SCAN, with Löwdin's projections of the states", "program": "our DFT code", "known_error": "In our tests on 61 crystals, our DFT code and VASP agreed within 0.05 eV on a centre and 1 point on a share nine times in ten, but another choice of orbitals often changes a share by 10 to 60% of itself, and typically moves a centre by 0.1 eV, or by 0.3 for an early metal's d and 0.7 for a metal's p."}, "notes": ["Our DFT code projects the states on free atoms' orbitals, made orthogonal by Löwdin's method, and our own script averages over energy, so counts and shares are approximate.", "A shell's centre is the mean energy of the middle 80% of its filled states, over all its element's atoms, and its marks are the means around their 10% and 90% points. Its count includes its share of the bonds, so a formally empty shell has one too.", "Energies are from the Fermi level, and states are counted down to −12 eV, or −17 for La 5d and Si 3p. A shell may have gaps between its marks, so its centre is a mean and needn't be a level. Weight in a distant band can pull a mark far out, and the centre too.", "Densities of states are of both spins, and are converged to about 5%, except beside narrow peaks and in dips. Those at the Fermi level are averaged over about 0.1 eV, so beside a steep edge they take in its tail.", "The rest of the states lies in shells that aren't named, such as most elements' outer s, or in no orbital, as between the atoms. Most metals' empty p shells aren't projected on, so their neighbours' counts and shares take in part of that weight.", "The d shell of La is wide enough to take in part of the neighbours' states, so its weight in the filled states and at the Fermi level can be too high.", "The f shell of La is empty in the free atom, so its count is mixed in from other states, and its weight in the filled states and at the Fermi level depends much on the projection.", "These states are calculated without spin–orbit coupling, which would split Ir 5d.", "The remaining notes are on the crystal's structure and ground state.", "r²SCAN can give a metal moments that are too large, or that the real one lacks, and can choose the wrong order."], "caution": "The crystal's structure or ground state is in some doubt; see the notes after the results.", "structure": {"cell": {"a": 4.166, "c": 10.058}, "sites": [["La", "2g", 0, 0.5, 0.2428], ["Ni", "1a", 0, 0, 0], ["Ir", "1c", 0.5, 0.5, 0.5], ["Ir", "1d", 0, 0, 0.5], ["Ir", "2g", 0, 0.5, 0.869], ["Si", "1b", 0.5, 0.5, 0], ["Si", "2g", 0, 0.5, 0.6257]], "relaxed_in": "r²SCAN", "starting_structure": "a calculated one from the Alexandria database"}, "values": {"filled_shells": {"La 5d": {"electrons_per_atom": 2.2, "centre_eV": -3.11, "lower_mark_eV": -7.8, "upper_mark_eV": -0.5}, "La 4f": {"electrons_per_atom": 0.2, "centre_eV": -2.28, "lower_mark_eV": -5.2, "upper_mark_eV": -0.3}, "Ni 3d": {"electrons_per_atom": 8.8, "centre_eV": -1.95, "lower_mark_eV": -3.8, "upper_mark_eV": -0.6}, "Ir 5d": {"electrons_per_atom": 8.1, "centre_eV": -3.28, "lower_mark_eV": -5.5, "upper_mark_eV": -1.3}, "Si 3p": {"electrons_per_atom": 2.8, "centre_eV": -4.2, "lower_mark_eV": -7.0, "upper_mark_eV": -1.0}}, "states_at_the_fermi_level_per_eV_per_atom": 0.5, "mean_states_per_eV_per_atom_in_ranges_from_the_fermi_level": {"−1.5 to 0 eV": 0.78, "−0.3 to 0 eV": 0.48, "0 to 0.3 eV": 0.63, "0 to 1.5 eV": 0.54}, "shares_at_the_fermi_level_percent": {"Ir 5d": 28, "Ni 3d": 20, "La 5d": 20, "Si 3p": 17, "La 4f": 3, "the rest": 12}, "states_at_the_fermi_level_per_eV_per_atom_of_its_element": {"La 5d": 0.49, "La 4f": 0.074, "Ni 3d": 1.02, "Ir 5d": 0.35, "Si 3p": 0.28}}, "ground_state": {"method": "r²SCAN", "program": "our DFT code", "energy_above_hull_meV_per_atom": 54, "magnetic_order": "antiferromagnetic", "kind_of_order_is_decided_in_this_method": false}, "notes_on_the_results": {"notes": ["Within 1.5 eV of the Fermi level the density of states, per eV and atom and averaged over about 0.1 eV, is highest (1.11) at −1.05 eV. Within 1.5 eV of the Fermi level it is lowest (0.31) at +0.60 eV.", "The remaining notes are on the crystal's structure and ground state.", "The magnetic order is undecided, since the lowest states are too close to rank with confidence."]}, "run_times": {"this_property": ["Our DFT code, r²SCAN single point with density of states (20 atoms, 243 k-points, 1,024-point k-mesh for the density of states, spin-polarised): 2.2 min on 16 vCPUs (AMD EPYC)."]}}